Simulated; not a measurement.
{"material": "HfO2 with Mn on 9.38% of the cation sites and compensating vacancies on 4.69% of the O sites, stress-free", "series": ["HfO2 with 3 X on cation sites and 3 anion vacancies, in a cell of 32 formula units, stress-free: the element X changes", "Fluorite oxides with 3 Mn on cation sites and 3 anion vacancies, in a cell of 32 formula units, stress-free: the host changes", "HfO2 with n Mn on cation sites and n anion vacancies, in a cell of 32 formula units, stress-free: the number n changes"], "method": "Plane-wave PAW DFT in our DFT code, with static nuclei, in a neutral periodic cell of 32 formula units, Hf29Mn3O61. Structures were searched with the learned potential PET-MAD, which also proposed the steps, and relaxed on r²SCAN+rVV10's forces at the k-point (¼, ¼, ¼). Values in r²SCAN, PBEsol and LDA are each relaxed again in that functional, on its own lattice, and HSE06's are single points on the r²SCAN+rVV10 structures. Energies, gaps and charges are taken on four k-points that include Γ, after a search for lower electronic states, which also tries spin in the main method, and in the others if the gap is narrow. A gap is between the last filled and the first empty level there, a defect's included. The smooth cutoff is centred at 570 eV, or 510 eV in HSE06. The cell's edges are free and its angles held, but for the monoclinic phase's own. The polar phase's long axis is a, its polar and spacer layers alternate along b, and its polar axis is c. Space groups are those of the pure oxides. Each phase was tested for a plateau by relaxing its atoms further, towards 0.001 eV/Å, and then its cell if they moved, and any fall of over 0.5 meV per formula unit was kept. The cations are in one fixed quasi-random arrangement. The moments of Mn start high and parallel, and there is no Hubbard U. The search for lower states seldom changes that order, though opposed moments can lie lower, and by unlike amounts in different structures. Coordinations are Hoppe's effective ones, with their weighted bond lengths. PET-MAD tried each compensating vacancy or guest anion on each site in turn, separately in each stress-free phase. With several such vacancies that reaches only a few of their arrangements, so a phase's lowest one may lie several to tens of meV per formula unit under the one that is given. The search for the tetragonal phase leans against forms in which Hf and Zr lose their eighth bond, and of two searches for a sevenfold phase, one that keeps it whole is preferred to one that half collapses. Two cells' levels are lined up by the mean electrostatic potential at their O atoms. There is no vibrational, surface or interface energy.", "known_errors": ["The checks against measurements give mean differences, for r²SCAN+rVV10 unless another method is named. Our marks were set beforehand. A value's is in brackets, and changes between compositions or stresses have to be within 50% of their size, with 80% going the right way.", "The polar phase's lattice constants, against measured ones of HfO2 with Ce, Y or Zr and of ZrO2: 0.6% off on 16 values (mark 1%). This met our marks.", "The HSE06 gap, against a film of Hf0.5Zr0.5O2: 6% too high on 1 value (mark 10%). This met our marks.", "The tetragonal phase's energy over the monoclinic's at 0 K, against the heats of that change in hot HfO2 and ZrO2: 28% too high on 2 values (mark 30%); the change is 98% off. This missed our marks.", "Whether the dopants with which one lab found a high remanent polarisation (Y, La, Sr, Ba, Nd, Sm and Er) favour polar over monoclinic HfO2, at 6.25%, more than those with a low one (Al, Ga, In, Mg, Co and Ni): 42 of 42 pairs go the right way. This met our marks. The order within either group wasn't tested.", "Which way HfO2's phases move with more Y, Sr, Ba, Mg or Ce, against experiment: 5 of 6 go the right way. This met our marks. The wrong one is Mg's.", "Other dopants weren't checked, nor the effects of vacancies or strain.", "VASP's r²SCAN+rVV10 differs by 6% on 23 energies (of 36 meV per formula unit on average).", "In undoped crystals, on 33 energies (of 47 meV per formula unit on average), the differences from the RPA are 6% for r²SCAN+rVV10, 33% for r²SCAN, 13% for PBEsol, 35% for LDA and 50% for HSE06.", "A doped cell's stress-free phases are searched twice, the second time harder. So a lower form may remain.", "Another quasi-random arrangement of the dopants changed 84 energies between phases by 24% on average, and 28 meV per formula unit at most."], "doubts": ["Some of these results are doubtful; see the notes after them."], "energy_over_the_polar_phase_meV_per_formula_unit": {"monoclinic (P2₁/c)": {"r²SCAN+rVV10": -28.1, "r²SCAN": -44.7, "PBEsol": -44.3, "HSE06": -51.0, "methods_agree_on_the_sign": "yes among these, but the polar phase isn't kept in LDA"}, "antipolar orthorhombic (Pbca)": {"r²SCAN+rVV10": -9.6, "r²SCAN": -6.6, "PBEsol": -8.8, "HSE06": -1.8, "methods_agree_on_the_sign": "too close to tell among these, but the polar phase isn't kept in LDA"}, "tetragonal (P4₂/nmc)": {"r²SCAN+rVV10": -11.1, "r²SCAN": -6.4, "PBEsol": -11.2, "HSE06": -8.9, "methods_agree_on_the_sign": "yes among these, but the polar phase isn't kept in LDA"}}, "lowest_of_these": {"r²SCAN+rVV10": "monoclinic", "r²SCAN": "monoclinic", "PBEsol": "monoclinic", "HSE06": "monoclinic"}, "r²SCAN+rVV10_over_the_polar_phase_in_two_other_quasi_random_arrangements_searched_once_meV_per_formula_unit": [{"monoclinic": -25.6, "antipolar": -27.4, "tetragonal": -23.7, "Pbcn": 70.9}, {"monoclinic": -46.0, "antipolar": -15.1, "tetragonal": -30.8}], "changes": {"from": "HfO2, stress-free", "the monoclinic (P2₁/c) phase's energy over the polar phase's, in meV per formula unit": {"r²SCAN+rVV10": 16.1, "r²SCAN": 17.0, "PBEsol": 16.5, "HSE06": 18.3, "methods_agree_on_the_sign": "yes among these, but the polar phase isn't kept in LDA"}, "the antipolar orthorhombic (Pbca) phase's energy over the polar phase's, in meV per formula unit": {"r²SCAN+rVV10": 10.2, "r²SCAN": 9.4, "PBEsol": 7.9, "HSE06": 11.6, "methods_agree_on_the_sign": "yes among these, but the polar phase isn't kept in LDA"}, "the tetragonal (P4₂/nmc) phase's energy over the polar phase's, in meV per formula unit": {"r²SCAN+rVV10": -92.4, "r²SCAN": -89.1, "PBEsol": -86.5, "HSE06": -86.1, "methods_agree_on_the_sign": "yes among these, but the polar phase isn't kept in LDA"}, "the polar phase's gap, in eV": {"r²SCAN+rVV10": -2.76, "r²SCAN": -2.69, "PBEsol": -2.95, "HSE06": -2.32, "methods_agree_on_the_sign": "yes among these, but the polar phase isn't kept in LDA"}, "the polar phase's last filled and first empty levels, in eV": {"HSE06": [1.86, -0.46]}}, "phases": {"polar orthorhombic (Pca2₁)": {"search": "PET-MAD relaxed 347 starts, of which 230 kept this phase, and r²SCAN+rVV10 refined 16.", "r²SCAN+rVV10": {"a_b_c_A": [5.175, 5.04, 5.066], "volume_per_cation_site_A3": 33.03, "by_element": {"Mn": {"coordination": 5.7, "bond_A": 2.179, "bader_charge_e": 1.53}, "Hf": {"coordination": 6.5, "bond_A": 2.123, "bader_charge_e": 2.72}, "O": {"coordination": 3.4, "bond_A": 2.128, "bader_charge_e": -1.37}}, "mean_anion_shifts_from_fluorite_A": {"tetragonal_along_a": 0.272, "polar_along_c": 0.177, "antipolar_along_c": 0.177}, "moment_muB": 15.0, "rms_shift_from_the_pure_phase_A": 0.26}, "r²SCAN": {"a_b_c_A": [5.196, 5.052, 5.08]}, "PBEsol": {"a_b_c_A": [5.174, 5.037, 5.063]}, "gap_eV": {"r²SCAN+rVV10": 2.22, "r²SCAN": 2.29, "PBEsol": 1.43, "HSE06": 3.82}, "lowest_sites_found": [{"what": "anion vacancy", "bonded_sites": ["Hf", "Hf", "Mn"], "nearest_dopant_A": 2.2, "nearest_vacancy_A": 3.0}, {"what": "anion vacancy", "bonded_sites": ["Hf", "Hf", "Mn"], "nearest_dopant_A": 2.2, "nearest_vacancy_A": 5.1}, {"what": "anion vacancy", "bonded_sites": ["Hf", "Hf", "Mn"], "nearest_dopant_A": 2.0, "nearest_vacancy_A": 3.0}]}, "monoclinic (P2₁/c)": {"search": "PET-MAD relaxed 211 starts, of which 210 kept this phase, and r²SCAN+rVV10 refined 14.", "r²SCAN+rVV10": {"a_b_c_A": [5.283, 5.117, 5.132], "angles_deg": [90.0, 90.0, 99.1], "volume_per_cation_site_A3": 34.25, "by_element": {"Mn": {"coordination": 5.7, "bond_A": 2.157, "bader_charge_e": 1.51}, "Hf": {"coordination": 6.5, "bond_A": 2.116, "bader_charge_e": 2.71}, "O": {"coordination": 3.4, "bond_A": 2.12, "bader_charge_e": -1.36}}, "moment_muB": 15.0}, "r²SCAN": {"a_b_c_A": [5.301, 5.133, 5.143], "angles_deg": [90.0, 90.0, 99.2]}, "PBEsol": {"a_b_c_A": [5.282, 5.115, 5.135], "angles_deg": [90.0, 90.0, 99.4]}, "LDA": {"a_b_c_A": [5.233, 5.069, 5.093], "angles_deg": [90.0, 90.0, 99.4]}, "gap_eV": {"r²SCAN+rVV10": 1.75, "r²SCAN": 1.85, "PBEsol": 1.04, "LDA": 0.7, "HSE06": 3.3}, "last_filled_and_first_empty_levels'_shifts_from_the_polar_phase_eV": {"HSE06": [0.0, -0.52]}, "lowest_sites_found": [{"what": "anion vacancy", "bonded_sites": ["Hf", "Hf", "Mn"], "nearest_dopant_A": 2.0, "nearest_vacancy_A": 6.2}, {"what": "anion vacancy", "bonded_sites": ["Hf", "Hf", "Mn"], "nearest_dopant_A": 2.0, "nearest_vacancy_A": 3.9}, {"what": "anion vacancy", "bonded_sites": ["Hf", "Hf", "Mn"], "nearest_dopant_A": 2.1, "nearest_vacancy_A": 3.9}]}, "antipolar orthorhombic (Pbca)": {"search": "PET-MAD relaxed 211 starts, of which 204 kept this phase, and r²SCAN+rVV10 refined 12.", "r²SCAN+rVV10": {"a_b_c_A": [5.17, 5.011, 5.075], "volume_per_cation_site_A3": 32.87, "by_element": {"Mn": {"coordination": 5.4, "bond_A": 2.16, "bader_charge_e": 1.52}, "Hf": {"coordination": 6.6, "bond_A": 2.125, "bader_charge_e": 2.72}, "O": {"coordination": 3.5, "bond_A": 2.128, "bader_charge_e": -1.37}}, "moment_muB": 15.0}, "r²SCAN": {"a_b_c_A": [5.182, 5.027, 5.089]}, "PBEsol": {"a_b_c_A": [5.167, 5.01, 5.071]}, "LDA": {"a_b_c_A": [5.122, 4.965, 5.025]}, "gap_eV": {"r²SCAN+rVV10": 2.08, "r²SCAN": 2.18, "PBEsol": 1.23, "LDA": 0.84, "HSE06": 3.64}, "last_filled_and_first_empty_levels'_shifts_from_the_polar_phase_eV": {"HSE06": [-0.15, -0.32]}, "lowest_sites_found": [{"what": "anion vacancy", "bonded_sites": ["Hf", "Hf", "Mn"], "nearest_dopant_A": 2.1, "nearest_vacancy_A": 4.7}, {"what": "anion vacancy", "bonded_sites": ["Hf", "Hf", "Mn"], "nearest_dopant_A": 2.0, "nearest_vacancy_A": 3.4}, {"what": "anion vacancy", "bonded_sites": ["Hf", "Hf", "Mn", "Mn"], "nearest_dopant_A": 2.2, "nearest_vacancy_A": 3.4}]}, "tetragonal (P4₂/nmc)": {"search": "PET-MAD relaxed 299 starts, of which 266 kept this phase, and r²SCAN+rVV10 refined 18.", "r²SCAN+rVV10": {"a_b_c_A": [5.078, 5.077, 5.07], "volume_per_cation_site_A3": 32.68, "by_element": {"Mn": {"coordination": 5.6, "bond_A": 2.176, "bader_charge_e": 1.53}, "Hf": {"coordination": 6.8, "bond_A": 2.137, "bader_charge_e": 2.73}, "O": {"coordination": 3.6, "bond_A": 2.142, "bader_charge_e": -1.37}}, "moment_muB": 15.0, "rms_shift_from_the_pure_phase_A": 0.39, "share_of_Hf_and_Zr_with_eight_bonds_of_those_that_vacancies_allow": 0.39}, "r²SCAN": {"a_b_c_A": [5.092, 5.092, 5.083]}, "PBEsol": {"a_b_c_A": [5.077, 5.075, 5.068]}, "LDA": {"a_b_c_A": [5.031, 5.029, 5.024]}, "gap_eV": {"r²SCAN+rVV10": 2.38, "r²SCAN": 2.45, "PBEsol": 1.47, "LDA": 1.13, "HSE06": 4.01}, "last_filled_and_first_empty_levels'_shifts_from_the_polar_phase_eV": {"HSE06": [0.08, 0.27]}, "lowest_sites_found": [{"what": "anion vacancy", "bonded_sites": ["Hf", "Hf", "Hf", "Hf"], "nearest_dopant_A": 4.0, "nearest_vacancy_A": 5.2}, {"what": "anion vacancy", "bonded_sites": ["Hf", "Hf", "Mn", "Mn"], "nearest_dopant_A": 2.1, "nearest_vacancy_A": 5.2}, {"what": "anion vacancy", "bonded_sites": ["Hf", "Hf", "Hf", "Hf"], "nearest_dopant_A": 4.3, "nearest_vacancy_A": 5.7}]}, "non-polar orthorhombic (Pbcn)": {"search": "PET-MAD relaxed 339 starts, of which 238 kept this phase, and r²SCAN+rVV10 refined 6.", "not_found": "In r²SCAN+rVV10 it relaxed to a structure nearer to the polar phase. It ended 0.15 Å rms from the pure polar phase, with 0 atoms over 0.7 Å from its sites, and 11% of the way to another variant of it. That end lies at +13.9 meV per formula unit from the polar phase."}}, "r²SCAN+rVV10_structure_of_the_polar_phase": {"cell_A": [[10.35, 0.0, 0.0], [0.0, 10.079, 0.0], [0.0, 0.0, 10.132]], "fractional_positions": {"Mn": "0.0097 0.0079 0.9877; 0.2436 0.5057 0.2500; 0.5086 0.5050 0.4988", "Hf": "0.0182 0.0048 0.4925; 0.9897 0.2350 0.2364; 0.9899 0.2415 0.7448; 0.0198 0.5096 0.9960; 0.9898 0.5027 0.5135; 0.9813 0.7184 0.2645; 0.9836 0.7514 0.7520; 0.2594 0.0239 0.2576; 0.2385 0.0008 0.7555; 0.2462 0.2417 0.9948; 0.2706 0.2384 0.5184; 0.2368 0.5136 0.7374; 0.2637 0.7449 0.9941; 0.2571 0.7408 0.4925; 0.5078 0.0079 0.0077; 0.5208 0.0044 0.5051; 0.5049 0.2559 0.2737; 0.4905 0.2497 0.7610; 0.5122 0.5155 0.9918; 0.4815 0.7395 0.2506; 0.4820 0.7392 0.7397; 0.7389 0.0065 0.2422; 0.7342 0.0072 0.7562; 0.7657 0.2422 0.9977; 0.7723 0.2386 0.4936; 0.7244 0.5069 0.2451; 0.7315 0.5125 0.7491; 0.7707 0.7449 0.9997; 0.7558 0.7427 0.5004", "O": "0.1361 0.1098 0.1276; 0.1281 0.1541 0.3773; 0.1411 0.1261 0.6240; 0.1183 0.1501 0.8693; 0.1151 0.3760 0.1466; 0.1018 0.3798 0.6252; 0.1741 0.4042 0.8993; 0.1206 0.6734 0.1234; 0.1025 0.5970 0.3782; 0.1249 0.6386 0.6214; 0.1161 0.6387 0.8705; 0.1595 0.8896 0.3764; 0.0760 0.8983 0.6560; 0.1704 0.8961 0.9089; 0.3825 0.1590 0.1412; 0.3800 0.1129 0.3918; 0.3920 0.1147 0.6343; 0.3588 0.1049 0.8890; 0.3616 0.3632 0.3785; 0.3348 0.3498 0.6715; 0.4176 0.3473 0.9330; 0.3839 0.6164 0.1137; 0.3481 0.6328 0.3590; 0.3754 0.6106 0.6133; 0.3659 0.6089 0.8644; 0.3239 0.8734 0.1477; 0.4202 0.8578 0.4145; 0.3224 0.8482 0.6583; 0.4287 0.8484 0.9111; 0.6367 0.1485 0.1310; 0.6242 0.1352 0.3798; 0.6451 0.1470 0.6299; 0.6090 0.1413 0.8838; 0.5558 0.4130 0.1662; 0.6570 0.3807 0.3994; 0.5793 0.4038 0.6799; 0.6768 0.4070 0.9228; 0.6346 0.6457 0.1218; 0.6122 0.6457 0.3702; 0.6319 0.6471 0.6275; 0.6176 0.6497 0.8723; 0.5699 0.9110 0.1792; 0.6820 0.9076 0.4233; 0.5699 0.9087 0.6768; 0.6777 0.9136 0.9364; 0.8834 0.1061 0.1178; 0.8747 0.1012 0.3677; 0.8935 0.1121 0.6163; 0.8592 0.1240 0.8602; 0.8282 0.3456 0.1678; 0.9362 0.3423 0.4051; 0.8411 0.3649 0.6476; 0.9301 0.3509 0.9122; 0.8844 0.5948 0.1320; 0.8513 0.6000 0.3796; 0.8787 0.6159 0.6318; 0.8671 0.6057 0.8804; 0.8391 0.8419 0.1767; 0.9301 0.8322 0.4307; 0.8179 0.8492 0.6731; 0.9215 0.8467 0.9156"}}, "notes_on_the_results": {"doubts": ["The cell that is listed as the polar phase is strongly distorted, and lies 34% of the way to the tetragonal phase. The other energies count from it.", "In LDA, the polar phase relaxed to a structure nearer to the tetragonal phase. It ended 0.39 Å rms from the pure tetragonal phase, with 6 atoms over 0.7 Å from its sites, and 31% of the way to the antipolar phase.", "The cell that is listed as tetragonal is so only on average. It has distorted with the cell's own period, and only 39% of the Hf and Zr that could have eight bonds keep them. An undistorted tetragonal phase would lie higher."]}, "run_times": ["one phase's search with PET-MAD, and its r²SCAN+rVV10 relaxations in our DFT code, 20 runs (93 atoms): 690 to 8,156 s each on 8 vCPUs (AMD EPYC, Intel Xeon).", "tighter r²SCAN+rVV10 relaxations of the phases in our DFT code, 13 runs (93 atoms): 136 to 1,433 s each on 8 vCPUs (AMD EPYC, Intel Xeon).", "r²SCAN+rVV10 single points in our DFT code, with a search for lower electronic states and Bader charges (93 atoms): 2,787 s on 16 vCPUs (Intel Xeon).", "the phases, bands and saddle relaxed again in r²SCAN, in our DFT code, with steps from PET-MAD (93 atoms): 4,383 s on 8 vCPUs (Intel Xeon).", "tighter r²SCAN relaxations of the phases in our DFT code (93 atoms): 1,323 s on 8 vCPUs (Intel Xeon).", "r²SCAN single points in our DFT code, with a search for lower electronic states (93 atoms): 5,506 s on 8 vCPUs (AMD EPYC).", "the phases, bands and saddle relaxed again in PBEsol, in our DFT code, with steps from PET-MAD (93 atoms): 1,959 s on 8 vCPUs (AMD EPYC).", "tighter PBEsol relaxations of the phases in our DFT code (93 atoms): 670 s on 8 vCPUs (Intel Xeon).", "PBEsol single points in our DFT code, with a search for lower electronic states (93 atoms): 663 s on 16 vCPUs (Intel Xeon).", "the phases, bands and saddle relaxed again in LDA, in our DFT code, with steps from PET-MAD (93 atoms): 1,329 s on 8 vCPUs (Intel Xeon).", "tighter LDA relaxations of the phases in our DFT code (93 atoms): 513 s on 8 vCPUs (Intel Xeon).", "LDA single points in our DFT code, with a search for lower electronic states (93 atoms): 365 s on 16 vCPUs (AMD EPYC 9755).", "HSE06 single points in our DFT code, with a search for lower electronic states, 2 runs (93 atoms): 30 to 152 s each on one H100.", "r²SCAN+rVV10 single points in our DFT code, with a search for lower electronic states, 2 runs (93 atoms): 897 to 1,161 s each on 16 vCPUs (Intel Xeon)."]}